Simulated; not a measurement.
{"formula": "Y2Ti2O7", "space_group": "Fd-3m", "property": "the optical frequencies, with the atoms that move in each", "method": {"name": "lattice dynamics at Γ, starting from the crystal as relaxed in r²SCAN+rVV10", "program": "our DFT code", "run_in": "r²SCAN+rVV10", "as_run": ["Our DFT code calculated the vibrations at Γ from displacements in r²SCAN+rVV10, for the relaxed crystal."], "in_general": "The harmonic frequencies at the zone centre of the primitive cell are calculated in the ground state's own method and magnetic order, for a metal or an insulator. They leave out the longitudinal shift, anharmonicity and the rest of the zone, so they can't show that a crystal is stable. Against 15 or more crystals' measurements, r²SCAN's and HSE06's highest frequency was typically 2 or 3% off, more if soft. Our DFT code gives the force constants, or VASP the forces on displaced atoms, from which our own scripts take them. The scripts impose the crystal's symmetry and the acoustic sum rule, and find the modes."}, "notes": ["Our DFT code calculated the vibrations at Γ from displacements in r²SCAN+rVV10, for the relaxed crystal."], "values": {"lowest_optical_vibration_at_Γ_in_cm⁻¹": 47, "highest_vibration_at_Γ_without_the_longitudinal_shift_in_cm⁻¹": 792}, "structure": {"origin_choice": 2, "cell": {"a": 10.072}, "sites": [["Y", "16c", 0, 0, 0], ["Ti", "16d", 0.5, 0.5, 0.5], ["O", "8a", 0.125, 0.125, 0.125], ["O", "48f", 0.4202, 0.125, 0.125]], "relaxed_in": "r²SCAN+rVV10", "starting_structure": "a measured one from the Crystallography Open Database"}, "notes_on_the_results": {"notes": ["Optical vibrations at Γ in cm⁻¹, each with the element that has the largest share of its kinetic energy: 47 (×3, 79% Y), 74 (×3, 79% Ti), 75 (×3, 78% Ti), 102 (×2, 93% Y), 138 (×3, 61% Y), 186 (×2, 79% O), 191 (×3, 57% O), 252 (×3, 79% O), 267 (×3, 100% O), 300 (×3, 100% O), 303 (49% O), 311 (×3, 100% O), 331 (×2, 100% O), 374 (×3, 59% Ti), 402 (54% Ti), 418 (44% O), 448 (×3, 100% O), 452 (×3, 85% O), 490 (×2, 73% Ti), 512 (100% O), 548 (×3, 70% O), 555 (×3, 100% O), 576 (×3, 100% O), 592 (×3, 100% O), 792 (×3, 100% O). In a polar crystal these are the transverse frequencies.", "Each element's frequency in cm⁻¹, if one of its atoms moved in every primitive cell, all in step, with the other atoms held, as a root mean square over sites and directions: Y 189, Ti 298 and O 451. The root mean square of all the frequencies at Γ, with the three acoustic ones as zero, is 390 cm⁻¹."]}, "run_times": {"this_calculation": ["Our DFT code, r²SCAN+rVV10 finite-difference Γ-point phonons with their ground state (22 atoms, 4×4×4 k-mesh): 2.1 min on 16 vCPUs (AMD EPYC)."]}}